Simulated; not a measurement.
{"formula": "CaTe", "space_group": "Pm-3m", "property": "phonon spectrum", "method": {"name": "harmonic phonons by finite displacements in r²SCAN+rVV10", "program": "Our DFT code for the forces and phonopy 4.13 for the interpolation, with our own scripts for the force constants and sums", "known_error": "In our tests of r²SCAN, 11 of 136 crystals with a measured structure had an imaginary mode, and in 7 crystals whose lowest mode was at 20i to 73i cm⁻¹, VASP's lay within 9 cm⁻¹ of it."}, "notes": ["The force constants are from frozen waves at 14 distinct wavevectors, on a superlattice that is at least 22 Å across.", "The zone's boundary is listed only where a wave doubles the cell.", "The dispersion's lines are in the reciprocal axes of the conventional cell, and run from Γ up to the wave that doubles the primitive cell. A point with * is interpolated, which is least sure for the lowest branches, and can make a real mode imaginary. Without the LO–TO splitting, its longitudinal modes may be too low at ζ = 0, and any interpolated point is less sure.", "A negative frequency is an imaginary one.", "The values leave out spin–orbit coupling.", "The remaining notes are on the crystal's structure and ground state.", "A real form can lie above another if it is made at high pressure or temperature. DFT can also misrank two forms, as r²SCAN puts rutile above anatase, and hcp Co above bcc.", "The ground state's two gaps alone don't show whether spin–orbit coupling has inverted the bands."], "caution": "Some of these results are doubtful; see the notes after them.", "values": {"has_imaginary_modes": true, "most_imaginary_frequency_cm-1": -94, "most_imaginary_at": "M", "highest_frequency_cm-1": 225, "optical_frequencies_at_gamma_cm-1": [88, 88, 88], "frequencies_at_zone_boundary_cm-1": {"M": [-94, 53, 96, 96, 138, 138], "X": [-26, -26, 64, 64, 121, 225], "R": [84, 84, 84, 148, 148, 148]}, "dispersion_cm-1": {"(ζ, 0, 0)": {"ζ = 0": [0, 0, 0, 88, 88, 88], "ζ = 1/8*": [-10, -10, 54, 85, 85, 151], "ζ = 1/4": [-13, -13, 76, 76, 92, 209], "ζ = 3/8*": [-23, -23, 68, 68, 114, 223], "ζ = 1/2": [-26, -26, 64, 64, 121, 225]}, "(ζ, ζ, 0)": {"ζ = 0": [0, 0, 0, 88, 88, 88], "ζ = 1/8*": [-16, 51, 54, 83, 103, 164], "ζ = 1/4": [-35, 67, 81, 91, 117, 164], "ζ = 3/8*": [-71, 55, 93, 101, 133, 145], "ζ = 1/2": [-94, 53, 96, 96, 138, 138]}, "(ζ, ζ, ζ)": {"ζ = 0": [0, 0, 0, 88, 88, 88], "ζ = 1/8": [50, 50, 52, 95, 95, 171], "ζ = 1/4": [77, 77, 82, 112, 112, 138], "ζ = 3/8": [84, 84, 84, 136, 136, 136], "ζ = 1/2": [84, 84, 84, 148, 148, 148]}}, "density_of_states": {"bin_width_cm-1": 20, "percent_of_modes": [2, 4, 6, 17, 24, 15, 8, 9, 4, 2, 1, 0], "percent_imaginary": 8.5}, "mean_frequency_cm-1": null, "zero_point_energy_meV_per_atom": null, "vibrational_entropy_J_per_K_mol_atoms": null, "isochoric_heat_capacity_J_per_K_mol_atoms": null}, "structure": {"cell": {"a": 3.897}, "sites": [["Ca", "1a", 0, 0, 0], ["Te", "1b", 0.5, 0.5, 0.5]], "relaxed_in": "r²SCAN+rVV10", "starting_structure": "a calculated one from the Materials Project"}, "ground_state": {"method": "r²SCAN+rVV10", "program": "our DFT code", "energy_above_hull_meV_per_atom": 348, "magnetic_order": "none"}, "notes_on_the_results": {"notes": ["No Born charges could be had, so the LO–TO splitting is left out near Γ, and the top of each band of modes may be too low. So may the highest frequency, and any gap between the bands may be too wide or not be real.", "There are imaginary modes at 6 of the 14 wavevectors that were calculated. The lowest calculated mode is 94i cm⁻¹ at M. It has 100% of its kinetic energy on Te. Te moves furthest. So the crystal would distort at 0 K, unless zero-point motion prevents it. Heat can make such a structure stable, which harmonic phonons can't show.", "The sums over the modes don't count as values, since they need every mode to be real. With every imaginary mode, which is 8.5% of all, taken as a real one of the same size, the sums over the zone give a mean frequency of 95 cm⁻¹, a zero-point energy of 17.6 meV per atom, and at 298 K an entropy of 48.1 and a heat capacity of 24.4 J/(K·mol of atoms).", "The remaining notes are on the crystal's structure and ground state.", "The crystal lies 348 meV per atom above another structure of this formula, a measured one (COD 9008608) in space group Fm-3m.", "In r²SCAN+rVV10, a gap as narrow as this crystal's is often half the real one, or less."]}, "run_times": {"this_property": ["Our DFT code, r²SCAN+rVV10 single point, 3 runs (2 atoms, 1,024 k-points): 6 to 22 s each on 4 vCPUs (Intel Xeon), summing to 50 s.", "Our DFT code, r²SCAN+rVV10 single point, 16 runs: from 10 s (4 atoms, 8×8×8 k-mesh) to 55 s (16 atoms, 128 k-points) on 16 vCPUs, summing to 7.8 min.", "phonopy, phonon spectrum and thermal properties from given force constants (2 atoms): 2 s on 4 vCPUs (AMD EPYC).", "phonopy, phonon density of states from given force constants (2 atoms): 2 s on 4 vCPUs (AMD EPYC).", "phonopy, phonon dispersion from given force constants (2 atoms): 2 s on 4 vCPUs (AMD EPYC).", "Together these used 2.1 vCPU-hours."]}}